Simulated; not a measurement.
{"formula": "Sr3SnAs4", "space_group": "Pnma", "property": "point defect", "of": {"defect": "As vacancy", "site": ["As", "4c", 0.1849, 0.25, 0.7879]}, "method": {"name": "r²SCAN+rVV10 supercell at one k-point, searched from several starting structures in PBEsol, corrected for its size, and set against HSE06's band edges", "program": "VASP 6.6.1, with our DFT code for the band edges and the permittivity, and pydefect 0.10.1 for the correction"}, "notes": ["Charges from +3 to −1 were calculated, in a supercell of 64 atoms whose images lie 13.1 Å apart. There, at one mean-value k-point, away from Γ, VASP relaxed 14 defect structures with PBEsol, and then, with r²SCAN+rVV10, the best at each charge that the defect held. A relaxation stops, often at its first step in the second functional, once it is predicted to gain under 4 meV more in the first or 8 meV in the second, and that gain is counted. One that runs out of steps may have up to 50 meV left. The size correction (after Kumagai and Oba) uses a static permittivity of 19 to 29 by axis. Of three sites it is on the one that is lowest at a charge of +1, by 0.39 and 0.53 eV in PBEsol. Its other charges were started only there, and on another site its levels may differ."], "caution": "Some of these results are doubtful; see the notes after them.", "structure": {"cell": {"a": 8.546, "b": 10.811, "c": 9.982}, "sites": [["Sr", "4c", 0.156, 0.25, 0.0903], ["Sr", "8d", 0.0514, 0.5536, 0.3102], ["Sn", "4c", 0.265, 0.25, 0.5425], ["As", "4c", 0.0205, 0.25, 0.3897], ["As", "4c", 0.1849, 0.25, 0.7879], ["As", "8d", 0.1304, 0.5327, 0.9603]], "relaxed_in": "r²SCAN+rVV10", "starting_structure": "a calculated one from the Alexandria database"}, "values": {"host_band_gap_eV": 1.15, "stable_charges": [1, -1], "further_charges_may_be_stable": true, "transition_levels": [{"charges": "+1/-1", "above_valence_band_eV": 0.98, "below_conduction_band_eV": 0.16}], "formation_energy_with_fermi_level_at_valence_band_top_eV": {"+1": 0.34, "-1": 2.3}, "formation_energy_with_fermi_level_in_mid_gap_eV": 0.91, "growth_for_these_energies": {"favours_the_defect": "most", "chemical_potentials_from_elements_at_0_K_eV": {"As": -0.16}, "in_equilibrium_with": ["the phases into which the crystal would decompose, in its place", "solid Sr₃As₄ from the Materials Project", "solid SrAs₃ from the Materials Project"]}}, "ground_state": {"method": "r²SCAN+rVV10", "program": "our DFT code", "energy_above_hull_meV_per_atom": 83, "magnetic_order": "none"}, "notes_on_the_results": {"notes": ["Aligned by the mean electrostatic potential, HSE06's valence-band top lies 0.16 eV below r²SCAN+rVV10's, and its conduction-band bottom 0.10 eV above r²SCAN+rVV10's, whose gap is 0.89 eV with the supercell's settings. These values leave out spin–orbit coupling, which hardly changes the ground state's gap. Unless it is said below, a deep level stays put while those edges move, so its depth changes by that edge's shift.", "The level (+1/−1) takes more than one electron at once, but there the charge 0 lies 0.08 eV higher with its electron self-trapped (and its self-interaction taken out), so near that a negative U isn't shown. At a charge of −1 the electron has a wide orbital made of the band's own states, so that electron's energy is counted from the conduction-band bottom, and moves with it from r²SCAN to HSE06.", "At a charge of +1, its nearest Sn (at first 2.54 Å away) moves about 0.5 Å inwards, and its 3 nearest Sr (at first 3.03 to 3.09 Å away) move about 0.05 Å outwards. At a charge of −1, its nearest Sn (at first 2.54 Å away) moves about 0.45 Å inwards, and its 3 nearest Sr (at first 3.03 to 3.09 Å away) move about 0.05 Å outwards.", "These energies put the crystal 83 meV per atom above its competing phases of other formulas, so it is taken as level with them, which narrows the chemical potentials' range or fixes them.", "These further numbers aren't settled. The distortion that traps the electron costs 0.61 eV, so that its light would peak at 0.46 eV.", "A separate search, for the crystal's doping limits, found this defect lower, with a formation energy at the valence-band top of 1.22 eV at a charge of −1 and 3.75 eV at −3, though perhaps on another site. So a stable charge or a level may be missing or wrong here.", "With the Fermi level at the valence-band top, the formation energy is 1.34 eV at a charge of +3 and 1.40 eV at 0. By these runs those charges are never stable, and in a larger cell the defect may not keep +3.", "No growth is in equilibrium with so unstable a crystal. Its own atoms' chemical potentials are on average 0.08 eV higher than those that are used, and one element's may be many times that, which would shift the formation energies, but not the levels.", "The remaining notes are on the crystal's structure and ground state.", "At its size, the gap in r²SCAN+rVV10 is typically 20 to 40% too narrow, by our tests, and can be under half the real one."], "on_the_method": {"known_error": "This sort of defect wasn't checked systematically, but donors' levels deeper than 0.1 eV were 0.4 eV from measured ones on average, and anion vacancies' 0.6 eV; formation energies were 0.5 eV off for Schottky and Frenkel pairs, nearly all in halides, and a like calculation of neutral oxygen vacancies was 0.8 eV off."}}, "run_times": {"this_property": ["Our DFT code, r²SCAN single point, 2 runs (32 atoms): 9 s (54 k-points) and 12 s (3×3×3 k-mesh) on 16 vCPUs (AMD EPYC).", "Our DFT code, r²SCAN single point with band energies, 4 runs (32 atoms, 36 k-points): from 17 s (bands at 4 k-points) to 43 s (bands at 22 k-points) on 16 vCPUs, summing to 2.0 min.", "Our DFT code, HSE06 single point with band energies (32 atoms, 8 k-points, bands at 5 k-points): 3.9 min on 32 vCPUs (AMD EPYC).", "Our DFT code, r²SCAN DFPT Γ-point phonons, permittivity and Born charges with their ground state (32 atoms, 36 k-points, 288-point k-mesh for the density and further k-points of its own for the field's response): 19 min on 32 vCPUs (Intel Xeon).", "pydefect, finite-size charge corrections, 17 runs: 2 to 3 s each on 4 vCPUs, summing to 37 s.", "Its runs, timed or not, include those on the perfect crystal, and any on an element, but not those behind its hull of competing phases."]}}